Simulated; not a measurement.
{"reaction": "SiH2(NH2Me) → SiH2 + MeNH2", "what": "Loss of NH2Me from dihydrido(methylamine)silicon as a neutral molecule, in the gas", "ligands": {"NH2Me": "methylamine"}, "about": "Each species is calculated as one uncharged molecule in vacuum, in its lowest form found, whatever its form in a real solid, liquid or vapour. Molecules are chosen to fill series, and some have never been made.", "series": ["Loss of NH2Me from MH2(NH2Me) as a neutral molecule, in the gas", "Loss of L from SiH2L as a neutral molecule, in the gas"], "method": {"program": "The DFT code, in Gaussian basis sets, with all electrons and scalar relativity (X2C).", "structures": "Shapes, conformers and spins were searched with the learned potential OrbMol-v2. The lowest few of each spin were then relaxed in PBE0-D3(BJ), which also gave the harmonic vibrations. That used x2c-TZVPPall on C and H, and the energies' basis on other atoms.", "energies": "Single points on those structures, each with a search for lower electronic states, in x2c-TZVPPall (quadruple zeta from K on) with added diffuse functions, and with no counterpoise correction. Open shells are unrestricted, and so is a singlet where that lowers it. Each species has the spin that is lowest in ωB97M-V, which is the main method. ωB97M(2) is a double hybrid.", "CCSD(T)": "On restricted Hartree–Fock orbitals, in x2c-TZVPPall, plus MP2's change on going to x2c-QZVPPall with added diffuse functions. Hf to Hg instead have cc-pwCVTZ-PP and cc-pwCVQZ-PP, with core potentials. The valence is correlated, with any shells just under it, and the rest is frozen. It isn't extrapolated to a complete basis.", "thermal_terms": "An ideal gas at 1 bar, of rigid rotors with PBE0-D3(BJ)'s unscaled harmonic vibrations. The entropy of modes under about 100 cm⁻¹ is damped by Grimme's formula. Only one conformer counts, so entropies and free energies of floppy molecules are rough. All the methods share these terms, and the spin–orbit shift.", "charges_and_bond_orders": "Intrinsic charges and spin populations come from the DFT code's own form of intrinsic atomic orbitals, and bond orders are Wiberg–Mayer indices in similar orbitals.", "spin_orbit_coupling": "Only degenerate radicals' first-order lowering is counted, from their PBE0 orbitals, or for a free atom from the DFT code's built-in PBE atom."}, "check_against_measurements": "This reaction counts as unchecked, as the check had too few cases like it. On 25 measured binding enthalpies of neutral ligands (mostly CO on transition metals, and amines and ethers on group 13), ωB97M-V is off by a mean of 13 kJ/mol (12%), and misses the marks that were set beforehand.", "check_of_the_search": "Of 139 random reactions that were searched again, with 2.5 times the effort and other random starts, 0 of 263 species and 2 of 32 saddles came out over 4 kJ/mol lower. The largest fall in a barrier was 41 kJ/mol (13%). The reaction enthalpies moved by a mean of 0.1 kJ/mol (0.04%). That leaves out 1 whose repeat hadn't ended.", "products_less_reactants": {"enthalpy_at_298_K_kJ_per_mol": {"ωB97M-V": 129.0, "PBE0-D3(BJ)": 141.9, "r²SCAN-D4": 142.3, "ωB97M(2)": 130.7, "CCSD(T)": 126.3}, "agreement": "The 5 values agree on its sign. They span 16 kJ/mol, or 12% of ωB97M-V's.", "its_parts_kJ_per_mol": {"ωB97M-V electronic energy": 142.7, "spin–orbit shift": 0.0, "PBE0-D3(BJ) zero-point energy": -18.7, "heating to 298 K": 5.0}, "PBE0-D3(BJ)_entropy_at_298_K_J_per_mol_K": 145, "ωB97M-V_Gibbs_energy_at_1_bar_kJ_per_mol": {"298 K": 86, "500 K": 56, "700 K": 28}, "D3(BJ)_dispersion's_part_of_PBE0's_value_kJ_per_mol": 8.1}, "the_broken_bond_in_PBE0-D3(BJ)": {"ligand": "NH2Me", "distances_Å": {"Si–N": 2.013}, "bond_order": 0.57, "relaxed_force_constant_N_per_m": 127, "ligand's_intrinsic_charge_e": 0.32, "ligand's_Bader_charge_e": 0.03, "electronic_energy_to_part_the_unrelaxed_fragments_kJ_per_mol": 157, "their_relaxation_afterwards_kJ_per_mol": {"the rest": 0, "the ligand": -1}}, "ceilings_on_the_rate": {"method": "A rough ceiling, as no path was searched: the equilibrium constant, times the rate at which the two products would rejoin if every collision of hard spheres 5 Å across did so, and at most kT/h. A barrier to rejoining, a change of spin or the need to line up makes the real rate lower, perhaps by powers of ten. It's the forward rate alone, in the high-pressure limit, so a small molecule at a reactor's pressure can be far slower, and a surface far faster. The rates aren't checked against measurements, and an error of 10 kJ/mol changes one 8-fold at 300 °C. The methods share their entropies, whose error can be tenfold too, and isn't in the spread.", "200 °C": {"log10_of_the_rate_per_s": {"ωB97M-V": 3.3, "PBE0-D3(BJ)": 1.9, "r²SCAN-D4": 1.9, "ωB97M(2)": 3.1, "CCSD(T)": 3.6}, "spread_across_methods_in_powers_of_ten": 1.8, "in_ωB97M-V": {"set_by": "the products' parting", "ΔH_kJ_per_mol": 129, "log10_of_the_prefactor_of_exp(−ΔH/RT)_per_s": 17.5}}, "300 °C": {"log10_of_the_rate_per_s": {"ωB97M-V": 5.8, "PBE0-D3(BJ)": 4.6, "r²SCAN-D4": 4.6, "ωB97M(2)": 5.6, "CCSD(T)": 6.0}, "spread_across_methods_in_powers_of_ten": 1.5, "in_ωB97M-V": {"set_by": "the products' parting", "ΔH_kJ_per_mol": 128, "log10_of_the_prefactor_of_exp(−ΔH/RT)_per_s": 17.4}}, "400 °C": {"log10_of_the_rate_per_s": {"ωB97M-V": 7.5, "PBE0-D3(BJ)": 6.5, "r²SCAN-D4": 6.4, "ωB97M(2)": 7.3, "CCSD(T)": 7.7}, "spread_across_methods_in_powers_of_ten": 1.2, "in_ωB97M-V": {"set_by": "the products' parting", "ΔH_kJ_per_mol": 127, "log10_of_the_prefactor_of_exp(−ΔH/RT)_per_s": 17.3}}}, "species": [{"species": "SiH2(NH2Me)", "name": "dihydrido(methylamine)silicon", "formula": "CH7NSi", "spin": "singlet", "starts_relaxed": {"by the learned potential": 40, "by DFT, until clearly higher": 2}, "in_PBE0-D3(BJ)": {"bonds_to_the_centre": [{"ligand": "H", "count": 2, "distances_Å": {"Si–H": 1.53}, "bond_order": 0.96, "relaxed_force_constant_N_per_m": 226, "ligand's_intrinsic_charge_e": -0.15}, {"ligand": "NH2Me", "count": 1, "distances_Å": {"Si–N": 2.013}, "bond_order": 0.57, "relaxed_force_constant_N_per_m": 127, "ligand's_intrinsic_charge_e": 0.32}], "angles_degrees": {"H–Si–H": [93], "H–Si–N": [88]}, "centre's_charge_e": {"intrinsic": -0.02, "Bader": 1.36}, "dipole_moment_D": 5.41, "highest_filled_level_eV": -5.24, "orbital_gap_eV": 4.4, "zero_point_energy_kJ_per_mol": 217.8, "entropy_at_298_K_J_per_mol_K": 303, "strongest_harmonic_infrared_bands_[cm⁻¹,km/mol]": [[746, 51], [836, 75], [956, 69], [1076, 54], [1988, 599]], "atoms_Å": "Si 0.000 0.000 0.000; H 1.480 -0.117 0.369; H 0.161 -0.812 -1.287; C -0.645 2.087 -1.932; N 0.453 1.650 -1.061; H -0.860 1.288 -2.640; H -1.530 2.245 -1.318; H -0.399 3.001 -2.474; H 1.287 1.456 -1.602; H 0.691 2.382 -0.401"}}, {"species": "SiH2", "name": "silylene", "formula": "H2Si", "spin": "singlet", "spins_tried": ["singlet", "triplet"], "starts_relaxed": {"by the learned potential": 14, "by DFT, until clearly higher": 6}, "in_PBE0-D3(BJ)": {"bonds_to_the_centre": [{"ligand": "H", "count": 2, "distances_Å": {"Si–H": 1.525}, "bond_order": 0.98, "relaxed_force_constant_N_per_m": 239, "ligand's_intrinsic_charge_e": -0.12}], "angles_degrees": {"H–Si–H": [91]}, "centre's_charge_e": {"intrinsic": 0.23, "Bader": 1.36}, "dipole_moment_D": 0.16, "highest_filled_level_eV": -6.89, "orbital_gap_eV": 3.77, "zero_point_energy_kJ_per_mol": 30.5, "entropy_at_298_K_J_per_mol_K": 208, "strongest_harmonic_infrared_bands_[cm⁻¹,km/mol]": [[1009, 74], [2042, 479]], "atoms_Å": "Si 0.000 0.000 0.000; H -1.239 -0.856 0.246; H 0.580 -1.053 -0.939"}}, {"species": "MeNH2", "name": "methylamine", "formula": "CH5N", "smiles": "CN", "spin": "singlet"}], "run_times": ["search over shapes, conformers and spins, with the learned potential OrbMol-v2, 3 runs (3 to 10 atoms): 11 to 32 s each on 4 vCPUs (AMD EPYC, Intel Xeon).", "PBE0-D3(BJ) relaxations and vibrations, in the DFT code, 3 runs (3 to 10 atoms): 18 to 49 s each on 4 vCPUs (AMD EPYC, Intel Xeon).", "single points in four functionals, with PBE0's charges and bond orders, in the DFT code, 3 runs (3 to 10 atoms): 11 to 48 s each on 4 vCPUs (AMD EPYC).", "CCSD(T) in a triple-zeta basis, and MP2 in a quadruple-zeta one, in the DFT code (10 atoms): 20 s on 8 vCPUs (AMD EPYC).", "CCSD(T) in a triple-zeta basis, and MP2 in a quadruple-zeta one, in the DFT code, 2 runs (3 to 7 atoms): 5 s each on 4 vCPUs (AMD EPYC).", "PBE0-D3(BJ) single points of the two unrelaxed fragments, in the DFT code (3 atoms): 8 s on 4 vCPUs (AMD EPYC)."]}